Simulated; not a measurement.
{"formula": "LuZn2", "space_group": "Imma", "property": "surface energy and work function", "of": {"face": "(0 1 1)", "termination": "Zn, with Lu at 0.09 Å beneath it as cut"}, "method": {"name": "r²SCAN on a slab", "program": "dft", "known_error": "In our r²SCAN tests, work functions were 0.2 eV too low on average and up to 0.7 (37 faces of 16 crystals), and five elements' mean surface energies within 21% of measurement; compounds' are untested."}, "notes": ["The surface stress is rough: in our test on one face of a metal, it went from 0.8 to 1.9 N/m with the mesh and the thickness.", "The cut breaks 27.2 Lu–Zn (3.03 to 3.12 Å), 4.5 Lu–Lu (3.44 Å) and 4.5 Zn–Zn (2.54 Å) bonds per nm², for the two new faces together.", "The slab is bare and stoichiometric. A learned potential (PET-OMat) chose its cut and starting positions, from which r²SCAN relaxed it. A reconstruction may have been missed, and no other thickness was tried."], "structure": {"cell": {"a": 4.355, "b": 6.825, "c": 7.47}, "sites": [["Lu", "4e", 0, 0.25, 0.027], ["Zn", "8h", 0, 0.0391, 0.6659]], "relaxed_in": "r²SCAN", "starting_structure": "a calculated one from the Materials Project", "slab": {"atoms": 18, "thickness_A": 15.1, "surface_cell": {"a": 4.35, "b": 5.51, "gamma": 66.7}}}, "values": {"surface_energy_J_per_m2": 1.22, "work_function_eV": 3.61, "tensile_surface_stress_averaged_over_directions_N_per_m": 0.8, "outer_atoms_move_out_from_slab_middle_A": {"Zn": -0.18}}, "ground_state": {"method": "r²SCAN", "program": "dft", "energy_above_hull_meV_per_atom": 0, "magnetic_order": "none"}, "run_times": {"this_property": ["The learned potential PET-OMat, first guess at the structure, which DFT may not use (6 atoms): 10 s on 4 vCPUs (AMD EPYC).", "The learned potential PET-OMat, screening and relaxations of candidate slabs, 3 runs (at most 112 atoms): from 50 s (1 face) to 2.2 min (12 faces) on 16 vCPUs, summing to 4.1 min.", "r²SCAN relaxation in a fixed cell, 4 runs (cell with vacuum, 4 steps): from 22 s (18 atoms, 81 k-points) to 57 s (24 atoms, 49 k-points) on 16 vCPUs (AMD EPYC), summing to 2.2 min.", "r²SCAN single point, 7 runs: from 11 s (6 atoms, 13×13×13 k-mesh) to 54 s (24 atoms, 100 k-points, cell with vacuum) on 16 vCPUs (AMD EPYC), summing to 3.4 min.", "Together these used 2.6 vCPU-hours.", "These runs were for 4 cuts of its faces together."]}}